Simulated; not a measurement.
{"formula": "TiP3O9", "space_group": "Cc", "property": "magnetic ordering temperature, exchange couplings and magnons", "method": {"name": "r²SCAN+U (U = 1.4 eV on Ti) fit to collinear orders' energies, with a classical Monte Carlo", "program": "The DFT code and UppASD 6.0.2", "known_error": "On oxides and fluorides with a U it was mostly too low, and came within a quarter of the measured ordering temperature for 7 of 9 in our first test but only 1 of 11 in a second, where it gave 0.1 to 2 times the measured one, and it was far too high for a ferromagnetic iodide."}, "notes": ["These values belong to the calculated collinear order, which may well not be the real one, and another order would have others.", "The couplings are from the energies of collinear orders, with the relaxed crystal held. 12 runs were made, in cells of up to 156 atoms. The k-meshes have 6 to 12 points.", "The Curie–Weiss temperature is much rougher than an ordering temperature, and can have the wrong sign where couplings compete.", "A coupling's neighbours are the number of such pairs that an atom of its first site has, on average.", "With the same couplings, quantum spins S would have mean-field and Curie–Weiss temperatures (S + 1)/S times as large as these classical ones.", "With a U the couplings and magnons may still be too strong. Classical spins order too low, which can hide that in the temperature.", "An element's sites are numbered as they come in the structure.", "The remaining notes are on the crystal's structure and ground state.", "r²SCAN+U can choose the wrong magnetic order, or give one to a crystal that really has none.", "A U can give moments to a compound with one d electron that really has none, as it does the metal SrVO₃, and VO₂, whose ions really pair."], "caution": "The crystal's structure or ground state is in some doubt; see the notes after the results.", "structure": {"cell": {"a": 13.373, "b": 19.452, "c": 9.581, "beta": 127.24}, "sites": [["Ti", "4a", 0, 0.0794, 0], ["Ti", "4a", 0.0022, 0.4113, 0.0009], ["Ti", "4a", 0.4799, 0.2551, 0.9629], ["P", "4a", 0.1298, 0.1974, 0.3011], ["P", "4a", 0.1307, 0.1368, 0.8105], ["P", "4a", 0.1486, 0.4723, 0.8403], ["P", "4a", 0.2232, 0.3571, 0.7055], ["P", "4a", 0.2536, 0.3112, 0.2551], ["P", "4a", 0.2638, 0.0224, 0.7731], ["P", "4a", 0.3416, 0.1361, 0.6464], ["P", "4a", 0.3492, 0.1975, 0.1489], ["P", "4a", 0.3612, 0.468, 0.6774], ["O", "4a", 0.0205, 0.219, 0.2947], ["O", "4a", 0.0349, 0.1062, 0.8243], ["O", "4a", 0.0536, 0.4626, 0.8734], ["O", "4a", 0.0856, 0.1696, 0.6413], ["O", "4a", 0.101, 0.165, 0.1395], ["O", "4a", 0.1254, 0.311, 0.5643], ["O", "4a", 0.1285, 0.4705, 0.2236], ["O", "4a", 0.133, 0.3337, 0.0888], ["O", "4a", 0.148, 0.0141, 0.1291], ["O", "4a", 0.1588, 0.4011, 0.7701], ["O", "4a", 0.2118, 0.1455, 0.4594], ["O", "4a", 0.2147, 0.1907, 0.9633], ["O", "4a", 0.2265, 0.2594, 0.3583], ["O", "4a", 0.2328, 0.08, 0.8589], ["O", "4a", 0.2562, 0.4101, 0.6121], ["O", "4a", 0.2836, 0.4767, 0.0248], ["O", "4a", 0.3208, 0.0615, 0.6903], ["O", "4a", 0.3322, 0.2688, 0.2119], ["O", "4a", 0.3395, 0.3254, 0.861], ["O", "4a", 0.3413, 0.3646, 0.3828], ["O", "4a", 0.3554, 0.1862, 0.7742], ["O", "4a", 0.3671, 0.0175, 0.4247], ["O", "4a", 0.37, 0.1416, 0.2698], ["O", "4a", 0.3949, 0.4971, 0.8446], ["O", "4a", 0.4456, 0.1337, 0.6301], ["O", "4a", 0.4479, 0.2091, 0.125], ["O", "4a", 0.4664, 0.4418, 0.6792]], "relaxed_in": "r²SCAN+U (U = 1.4 eV on Ti)", "starting_structure": "a measured one from the Crystallography Open Database"}, "values": {"curie_temperature_K": 1.4, "mean_field_temperature_K": 2.7, "curie_weiss_temperature_K": 2.4, "model_keeps_the_order": true, "magnon_bandwidth_meV": 3.1, "spin_wave_stiffness_meV_Å2": 3.7, "exchange_stiffness_pJ_per_m": 0.01, "mean_spins_with_what_they_induce_μB": {"Ti1": 1.0, "Ti2": 1.0, "Ti3": 1.0}, "chief_couplings": [{"pair": "Ti1–Ti2", "distance_Å": 5.36, "neighbours": 1, "J_meV": 0.18}, {"pair": "Ti1–Ti2", "distance_Å": 5.4, "neighbours": 1, "J_meV": 0.23}, {"pair": "Ti1–Ti3", "distance_Å": 5.62, "neighbours": 1, "J_meV": 0.11}, {"pair": "Ti2–Ti3", "distance_Å": 5.64, "neighbours": 1, "J_meV": 0.26}, {"pair": "Ti2–Ti2", "distance_Å": 5.9, "neighbours": 2, "J_meV": 0.16}]}, "ground_state": {"method": "r²SCAN+U", "program": "dft", "energy_above_hull_meV_per_atom": 0, "magnetic_order": "ferromagnetic", "kind_of_order_is_decided_in_this_method": false}, "notes_on_the_results": {"notes": ["They are fitted to E = −Σ J e·e over pairs of unit vectors, so a positive J favours parallel spins. There are 7 couplings, out to 5.9 Å, which take in those of longer bonds. Of the couplings, 2 are too small to tell from none, and taken as none. The fit misses the energies by 0.01 meV per spin, where those energies span 0.62 meV per spin.", "All of one atom's couplings add up to: Ti1 +0.52, Ti2 +0.98, Ti3 +0.36 meV.", "In the model this order is stable against every small turn, so no spiral, canting or other order lies lower.", "The magnons are from linear spin-wave theory without anisotropy. Their stiffness is the geometric mean of three principal values that run from 2.3 to 7.8 meV Å².", "The remaining notes are on the crystal's structure and ground state.", "The magnetic order is undecided, since the lowest states are too close to rank with confidence.", "The gap depends on the order: in r²SCAN+U and on the same k-points, another state, with opposed spins and no net moment, has a gap that is 0.05 eV wider."]}, "run_times": {"this_property": ["r²SCAN+U single point, 12 runs (spin-polarised): from 46 s (78 atoms, 12 k-points) to 2.5 min (156 atoms, 6 k-points) on 16 vCPUs (AMD EPYC), summing to 16 min.", "UppASD, classical Heisenberg Monte Carlo temperature scan with the model's ground state and spin waves (6 spins and 10 couplings per cell, supercells of some thousands of spins): 24 s on 16 vCPUs (AMD EPYC).", "Together these used 4.5 vCPU-hours."]}}